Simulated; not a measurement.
{"formula": "CaPd7Sb2", "space_group": "I4/mmm", "property": "electric field gradients and quadrupole couplings", "method": {"name": "r²SCAN", "program": "our DFT code", "known_error": "In our tests on 74 crystals, 83 quadrupole couplings of various elements lay typically 10% from the measured ones, and within 25% four times in five, though small ones can be far off."}, "notes": ["The gradients are for atoms at rest. Vzz is the tensor's principal value of largest size. A coupling is the size of eQVzz/h, for the isotope's tabulated quadrupole moment Q (Stone, IAEA, INDC(NDS)-0833, 2021). A site's number counts its element's sites in the structure's order.", "Spin–orbit coupling is left out, which can move the gradients at and beside Sb. In our tests it moved some heavy elements' by next to nothing, and Bi's in Bi₂Se₃ by over half."], "caution": "Some of these results are doubtful; see the notes after them.", "values": {"sites": {"Ca": {"Vzz_1e21_V_per_m2": -0.31, "asymmetry": 0.0, "isotope": "43Ca", "quadrupole_coupling_size_MHz": 0.301, "highest_NQR_line_MHz": 0.065}, "Pd1": {"Vzz_1e21_V_per_m2": -9.14, "asymmetry": 0.0, "isotope": "105Pd", "quadrupole_coupling_size_MHz": 146, "highest_NQR_line_MHz": 43.7}, "Pd2": {"Vzz_1e21_V_per_m2": 2.73, "asymmetry": 0.0, "isotope": "105Pd", "quadrupole_coupling_size_MHz": 43.5, "highest_NQR_line_MHz": 13.1}, "Pd3": {"Vzz_1e21_V_per_m2": 4.88, "asymmetry": 0.64, "isotope": "105Pd", "quadrupole_coupling_size_MHz": 77.9, "highest_NQR_line_MHz": 21.9}, "Sb": {"Vzz_1e21_V_per_m2": -5.6, "asymmetry": 0.0, "Vzz_axis": "along c", "isotope": "121Sb", "quadrupole_coupling_size_MHz": 73.5, "highest_NQR_line_MHz": 22.1}}}, "structure": {"cell": {"a": 4.088, "c": 22.022}, "sites": [["Ca", "2a", 0, 0, 0], ["Pd", "2b", 0, 0, 0.5], ["Pd", "4d", 0, 0.5, 0.25], ["Pd", "8g", 0, 0.5, 0.0952], ["Sb", "4e", 0, 0, 0.3301]], "relaxed_in": "r²SCAN", "starting_structure": "a calculated one from the Alexandria database"}, "ground_state": {"method": "r²SCAN", "program": "our DFT code", "energy_above_hull_meV_per_atom": 79, "magnetic_order": "none"}, "notes_on_the_results": {"notes": ["By Löwdin's projections, Sb's p orbital along the axis of Vzz holds 1.16 electrons, and the two across it 1.09 each on average. These counts move charge from anions to cations, so they compare only between sites with like neighbours, and to about 0.03 electron. In our tests an imbalance of under 0.2 electron followed the gradient poorly.", "The gradient at Pd1, Pd2 and Pd3 is what is left of large parts that cancel. In our repeats of gradients over 0.3 × 10²¹ V/m² that passed our other checks, our DFT code's and VASP's sizes differed by over a quarter at 3 of 36 sites of Pd and 12 of 55 of Pt.", "At Ca, Pd1, Pd2 and Pd3, a coarser mesh of k-points may change the gradient by up to a quarter, or by 0.04 × 10²¹ V/m² where it is small."]}, "run_times": {"this_property": ["Our DFT code, r²SCAN single point with electric field gradients (10 atoms, 2,304 k-points): 24 s on 16 vCPUs (Intel Xeon).", "Our DFT code, r²SCAN single point with electric field gradients (10 atoms, 1,024 k-points): 41 s on 4 vCPUs (Intel Xeon).", "Our DFT code, r²SCAN single point (10 atoms, 576 k-points): 39 s on 4 vCPUs (Intel Xeon).", "Together these used 12 vCPU-minutes."]}}